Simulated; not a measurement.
{"formula": "PuMg3Rh4", "space_group": "P4/mmm", "property": "pair of antisites", "of": {"defect": "Mg and Pu on each other's sites", "charge": 0}, "method": {"name": "r²SCAN supercell, relaxed in a fixed cell", "program": "dft", "known_error": "It wasn't checked against measurement; in our tests larger cells changed it by up to 0.52 eV, and may change it by more where the two atoms aren't neighbours or leave their sites."}, "notes": ["Two nearby atoms of unlike elements, from among Mg, Pu and Rh, were exchanged in a ferromagnetic supercell of 64 atoms that repeats every 11.0 Å, and all atoms were relaxed in the fixed cell.", "An element's sites are numbered in the order in which the structure lists them.", "The values leave out spin–orbit coupling.", "The remaining notes are on the crystal's structure and ground state.", "A partly filled 5f shell has several states in r²SCAN, and a calculation can end in one that is up to 0.1 eV per atom above the lowest, with another gap and another ranking of the magnetic orders. In our tests, r²SCAN's volumes for metals with moments on plutonium ran from 6% too small to 10% too large.", "The ground state's moments on plutonium are the spins alone, without the orbital moments that spin–orbit coupling brings. The real moments on plutonium, and their order, may be quite different, and in many such metals they vanish.", "DFT can miss strong correlation in the 5f bands of plutonium, so the real states at the Fermi level may be quite different.", "r²SCAN can give a metal moments that are too large, or that the real one lacks, and can choose the wrong order."], "caution": "Some of these results are doubtful; see the notes after them.", "values": {"energy_to_exchange_two_nearby_atoms_eV": null}, "structure": {"cell": {"a": 4.487, "c": 6.386}, "sites": [["Pu", "1a", 0, 0, 0], ["Mg", "1b", 0, 0, 0.5], ["Mg", "1c", 0.5, 0.5, 0], ["Mg", "1d", 0.5, 0.5, 0.5], ["Rh", "4i", 0, 0.5, 0.255]], "relaxed_in": "r²SCAN", "starting_structure": "a calculated one from the Alexandria database"}, "ground_state": {"method": "r²SCAN", "program": "dft", "energy_above_hull_meV_per_atom": 11, "magnetic_order": "ferromagnetic", "kind_of_order_is_decided_in_this_method": false}, "notes_on_the_results": {"notes": ["Another defect let the crystal relax to a form that is 3 meV per atom lower, so the crystal may be unstable, though in a metal so small a gain may come from the sampling of k-points.", "Its energy isn't settled, since the final runs lowered it by 2.60 eV, which is far more than their finer k-points usually do. So one of those runs, of the defect or of the perfect crystal, probably ended in another state of its electrons. With that change the calculation gave −2.74 eV, and nothing here counts as a value.", "The cheapest pair is Mg1–Pu (3.19 Å), whose exchange came out at −2.74 eV.", "The mean distance to the atoms that were nearest to each site goes from 2.74 to 2.75 Å with Pu on Mg1's site (8 Rh) and from 2.77 to 2.78 Å with Mg on Pu's site (8 Rh).", "The exchanged atoms' moments: Pu +4.1 μB, against +4.1 on its own site. Each is counted in a sphere whose size follows the atom's shortest bond, so part of a change can come from that. It changes the crystal's net moment by −0.22 μB.", "A learned potential (PET-OMat) gave DFT its first guesses, and found no other low minimum by pushing the atoms around this pair, leaving aside any in which it goes back. Also relaxed: Mg2–Pu (3.17 Å), 0.37 eV higher. That comparison is only on the relaxation's coarser k-points. The calculation didn't finish for Mg3–Pu (4.50 Å), which might be lower. Further pairs were relaxed only with that potential, which puts Mg2–Rh (2.77 Å), Mg3–Rh (2.74 Å), Mg1–Rh (2.74 Å) and Pu–Rh (2.77 Å) higher, though it can misrank them.", "The remaining notes are on the crystal's structure and ground state.", "The crystal lies 11 meV per atom above another structure of this formula, one built by analogy with a form of Mg₃Rh₄Bi, in space group R-3m.", "The magnetic order is undecided, since the lowest states are too close to rank with confidence."]}, "run_times": {"this_property": ["The learned potential PET-OMat, relaxations of a supercell with an antisite pair (64 atoms, 7 defect positions): 28 s on 16 vCPUs (AMD EPYC).", "r²SCAN relaxation in a fixed cell, 3 runs (64 atoms, 3×3×3 k-mesh, spin-polarised): from 27 min (4 steps) to 63 min (5 steps) on 16 vCPUs (Intel Xeon), summing to 2.0 h.", "r²SCAN single point, 3 runs (spin-polarised): from 94 s (8 atoms, 1,536 k-points) to 54 min (64 atoms, 192 k-points) on 16 vCPUs, summing to 78 min.", "r²SCAN single point (64 atoms, 3×3×3 k-mesh, spin-polarised): 55 min on 32 vCPUs (Intel Xeon).", "r²SCAN single point (8 atoms, 216 k-points, spin-polarised): 68 s on 4 vCPUs (Intel Xeon).", "r²SCAN single point, with its SCF unconverged (64 atoms, 3×3×3 k-mesh, spin-polarised): 64 min on 16 vCPUs (Intel Xeon).", "r²SCAN relaxation in a fixed cell, with its SCF unconverged (64 atoms, 3×3×3 k-mesh, spin-polarised): 55 min on 16 vCPUs (Intel Xeon).", "r²SCAN relaxation in a fixed cell, unfinished (64 atoms, 3×3×3 k-mesh, spin-polarised): 5.0 h on 32 vCPUs (Intel Xeon).", "Together these used 274 vCPU-hours.", "Its runs, timed or not, include those on the perfect crystal."]}}